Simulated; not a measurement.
{"defect": "interstitial H", "place": "3.1 Å into the amorphous Hf₀.₅Zr₀.₅O₂ from interface 2, the first interface of SiO₂ with Hf₀.₅Zr₀.₅O₂", "stack": "Hf₀.₅Zr₀.₅O₂/SiO₂ on Si(001)", "series": ["interstitial H in a stack of Hf₀.₅Zr₀.₅O₂/SiO₂ on Si(001), by its depth at interface 2, the first interface of SiO₂ with Hf₀.₅Zr₀.₅O₂"], "model": "The clean cell has 289 atoms and is 10.9 × 10.9 Å in the plane. It repeats 16 Å of Si, 6 Å of amorphous SiO₂, 10 Å of amorphous Hf₀.₅Zr₀.₅O₂ and 6 Å of amorphous SiO₂, with no vacuum. The cell is a periodic stack of 16 Å of Si(001), at its own r²SCAN lattice in the plane, and 10 Å of amorphous Hf₀.₅Zr₀.₅O₂, of about 7.5 g/cm³, with 6 Å of amorphous SiO₂ between them on each side. The channel's two faces have 24 Si–O and 4 Si–H bonds, and 2 Si–Si between their own atoms. The film has just enough oxygen to close every shell. The learned potentials NEP89 and PET-MAD melted the film and cooled it over about 160 ps, with restraints that kept the faces' chosen bonds, the layers and a small dipole, and kept it from crystallising. It was chosen from several such quenches for a clean gap and a weak field in the channel, in r²SCAN, as HfO₂/SiO₂ on Si(001), whose elements were then changed. r²SCAN made and undid 12 defects in it, to let it settle, and relaxed its atoms and its period. A real interface has many local structures, and this is only one model.", "method": "Plane-wave PAW DFT in our DFT code, with waves that fade out about a cutoff of 510 eV and end at 561, the one k-point (¼, ¼, ¼) and 0.01 eV of Gaussian smearing. The meta-GGA r²SCAN and the screened hybrid HSE06 each relaxed all the atoms, at a fixed lattice. The learned potential PET-MAD, which knows no charge, relaxed 74 starts near this site and proposed 31 forms. Rough neutral single points, and then the relaxed states' orbitals, suggested which charges could be stable with the Fermi level between about -1.6 and 2.2 eV on HSE06's scale below. No charge past ±4 was tried, nor past ±2 in a cell that differs from the clean one only by an O atom or an added H. r²SCAN relaxed the likeliest forms, and some that were built by rule, with the charge +1, 0 or −1. In each charge that it held, it also relaxed any new form among the lowest two that another learned potential found from those forms and 32 or more distortions. That search had two rounds, whose starts and forms are counted together, repeats included. The second had more and other distortions, and handed up to twice as many forms to r²SCAN. HSE06 relaxed the lowest of them and further starts, with the charge +1, 0 or −1. Each charge's lowest state was then solved again, in every functional, with a free spin and a search for lower electronic states. A charge counts only if it stays at the defect. Its periodic images are removed by this study's own solution of Komsa and Pasquarello's model, with a Gaussian charge and a fitted dipole between layers of calculated permittivity, lined up at the far atoms. As a check, HSE06 relaxed each state again in a cell of twice the area, without that search. A layer's band edges are calculated apart, in the same functional on a k-mesh, and lined up by the potential at its inner atoms. They are the bulk material's, and lack a thin layer's confinement, though a monolayer's are those of the lone sheet. A crystal's have r²SCAN's shift from spin–orbit coupling, which nothing else has, and a glass's lie in the tails of its bands. No energy has vibrations or temperature.", "known_errors": "Against 10 measured levels of dangling bonds at Si and SiC under SiO₂, HSE06 was 0.58 eV off on average (28% of the gap). That failed our check, as it did no better between like cases than predicting no change. On Si its +1/0 levels were on average 0.31 eV too low (28%), and its 0/−1 levels 0.13 eV too high (12%). On SiC those of a C adatom over a second-layer C, which may not be the measured centre, were 2.01 eV too high (62%). Against 46 measured levels of main-group defects in bulk crystals, placed in the middle of such stacks' channels, HSE06 gave a value for 43, and was 0.13 eV off on average (7% of the gap). That missed our marks, but beat predicting no change between like cases. Against 24 measured levels of transition metals placed likewise, HSE06 was 0.18 eV off on average (13% of the gap). That passed our check. Against 9 measured levels in insulators, which are less surely assigned, HSE06 gave a value for 7, and was 0.54 eV off on average (8% of the insulator's calculated gap), mostly too low. That missed our marks, but beat predicting no change between like cases. Against 36 measured valence offsets at insulators, HSE06 was 0.73 eV off on average (36% of their size), mostly too low. That missed our marks, but beat predicting no change between like cases. HSE06's isotropic hyperfine couplings were a median of 22% from 9 measured ones. That missed our marks, but beat predicting no change between like cases. This stack's HSE06 barrier for holes from Si into amorphous SiO₂, as a mean over its interfaces, is 0.60 eV (13%) under the median of 4 laboratories' measurements. This stack's HSE06 barrier for electrons from the valence edge of Si into amorphous SiO₂, as a mean over its interfaces, is 0.63 eV (15%) under the median of 2 laboratories' measurements. A 4×4 k-mesh moved r²SCAN's formation energies of seven defects by up to 0.03 eV (about 1%) in a stack on Si that is 12 Å wide, and a Si vacancy's by 0.18 eV (about 5%) in one of 11 Å. The search for forms had one round unless the method says two, and it can miss a lower one, above all in a glass. After one round, a harder search put some charge over 0.1 eV lower in r²SCAN in 18 of 70 random defects, by 0.55 eV on average (19% of those formation energies) and up to 1.3. After two, a third round did so in 8 of 50 others, by 0.47 eV on average (23% of those formation energies) and up to 1.0. A state with fewer than two unpaired electrons had our DFT code's light search for lower electronic states, and its standard one lowered none of 180 such states. In 139 defects, VASP's r²SCAN levels on the same structures differed by 0.02 eV on average (0.8% of the first layer's HSE06 gap).", "notes": ["In HSE06's charge 0 the H is no atom or hydride, but still a proton on an anion, and each electron beyond charge +1 lies on the stack's own atoms beside it.", "The defect may have further levels in its own layer's wider gap, since a charge whose orbital lies in the bands of Si can't be kept on it here.", "A level within about 1 eV of an edge of amorphous Hf₀.₅Zr₀.₅O₂ may be that of a carrier which the glass traps by itself, beside the defect.", "At a level outside the gap of Si, one of the two charges would in time give its carrier to those bands. It stays at the defect here, since this thin cell's gap is wider or its own atoms hold it."], "conventions": "Edges, levels and orbitals count from each functional's own valence edge of Si, where that layer comes nearest to the defect. A formation energy has the Fermi level there, and exchanges atoms with H₂ molecules. Atoms keep their numbers in the clean stack. The near atoms' places count from the defect's centre, with z across the layers. Each is at its periodic image nearest that, so a bond may cross the cell's edge. An IAO charge is an atom's charge in our DFT code's intrinsic atomic orbitals. A distortion includes any shift of whole layers against each other, which so small a cell can exaggerate.", "band_edges_eV": {"HSE06": {"Si": {"valence": 0.0, "conduction": 1.13}, "amorphous SiO₂": {"valence": -3.47, "conduction": 4.0}, "amorphous Hf₀.₅Zr₀.₅O₂": {"valence": -3.15, "conduction": 2.16}}, "HISS": {"Si": {"valence": 0.0, "conduction": 1.41}, "amorphous SiO₂": {"valence": -3.99, "conduction": 4.55}, "amorphous Hf₀.₅Zr₀.₅O₂": {"valence": -3.57, "conduction": 2.53}}, "TASK": {"Si": {"valence": 0.0, "conduction": 1.0}, "amorphous SiO₂": {"valence": -3.22, "conduction": 5.27}, "amorphous Hf₀.₅Zr₀.₅O₂": {"valence": -2.89, "conduction": 2.11}}, "r²SCAN": {"Si": {"valence": 0.0, "conduction": 0.76}, "amorphous SiO₂": {"valence": -2.88, "conduction": 3.48}, "amorphous Hf₀.₅Zr₀.₅O₂": {"valence": -2.68, "conduction": 1.54}}, "G₀W₀ from HSE06, in the bulk crystal, on HSE06's scale, with no like correction to the defect's levels": {"known_error": "G₀W₀'s edges aren't shown to be better than the hybrids'. It has no vertex terms or vibrations, its gap of Si is 1.41 eV, or 26% over the 1.12 measured at room temperature, and a start from r²SCAN made seven crystals' gaps 6 to 15% narrower.", "Si": {"valence": -0.55, "conduction": 0.86}}}, "lowest held charges as the Fermi level rises through the gap of Si": {"HSE06": ["+1"], "HISS": ["+1", "−1"], "TASK": ["+1", "−1"], "r²SCAN": ["+1", "−1"]}, "charge_transition_levels": [{"charges": "+1/0", "eV": {"HSE06": 1.56, "HISS": 1.77, "TASK": 1.44, "r²SCAN": 1.2}, "against Si": {"over the conduction edge": ["HSE06", "HISS", "TASK", "r²SCAN"]}, "in_HSE06": {"both_charges_can_be_the_lowest": false, "from the edges of Si, eV": {"over_valence": 1.56, "under_conduction": -0.43}, "from the edges of amorphous SiO₂, eV": {"over_valence": 5.03, "under_conduction": 2.44}, "from the edges of amorphous Hf₀.₅Zr₀.₅O₂, eV": {"over_valence": 4.71, "under_conduction": 0.6}, "eV in a cell of twice the area": 1.43}}, {"charges": "+1/−1", "eV": {"HSE06": 1.14, "HISS": 1.38, "TASK": 0.43, "r²SCAN": 0.74}, "against Si": {"over the conduction edge": ["HSE06"], "in the gap": ["HISS", "TASK", "r²SCAN"]}, "in_HSE06": {"both_charges_can_be_the_lowest": true, "mass_weighted_distortion_angstrom_root_u": 19.6, "note": "The two charges differ in their bonds, so the distortion and any relaxation energy include that rebonding, which may have a barrier.", "from the edges of Si, eV": {"over_valence": 1.14, "under_conduction": -0.02}, "from the edges of amorphous SiO₂, eV": {"over_valence": 4.62, "under_conduction": 2.85}, "from the edges of amorphous Hf₀.₅Zr₀.₅O₂, eV": {"over_valence": 4.29, "under_conduction": 1.02}, "eV in a cell of twice the area": 1.13}}, {"charges": "0/−1", "eV": {"HSE06": 0.73, "HISS": 1.0, "TASK": -0.58, "r²SCAN": 0.28}, "against Si": {"in the gap": ["HSE06", "HISS", "r²SCAN"], "under the valence edge": ["TASK"]}, "in_HSE06": {"both_charges_can_be_the_lowest": false, "mass_weighted_distortion_angstrom_root_u": 19.1, "note": "The two charges differ in their bonds, so the distortion and any relaxation energy include that rebonding, which may have a barrier.", "from the edges of Si, eV": {"over_valence": 0.73, "under_conduction": 0.39}, "from the edges of amorphous SiO₂, eV": {"over_valence": 4.21, "under_conduction": 3.27}, "from the edges of amorphous Hf₀.₅Zr₀.₅O₂, eV": {"over_valence": 3.88, "under_conduction": 1.43}, "eV in a cell of twice the area": 0.82}}], "U = E(q+1) + E(q−1) − 2E(q), in eV, by q": {"0": {"HSE06": -0.82, "HISS": -0.77, "TASK": -2.02, "r²SCAN": -0.92}}, "charge_states": [{"charge": "+1", "formation_energy_eV": {"HSE06": -0.82, "HISS": -1.08, "r²SCAN": -0.34}, "in_HSE06": {"net_spin_moment_mu_B": 0, "atoms": [{"atom": "H290", "bonds_angstrom": {"O273": 0.975}, "iao_charge": 0.37}, {"atom": "Zr136", "bonds_angstrom": {"O226": 1.979, "O124": 1.995, "O167": 2.028, "O288": 2.106, "O238": 2.135}, "iao_charge": 1.62, "iao_charge_in_the_clean_stack": 1.62}, {"atom": "O165", "bonds_angstrom": {"Zr148": 2.058, "Zr274": 2.173, "Zr168": 2.219}, "bond_angles_degrees": [105.4, 105.6, 113.1], "iao_charge": -0.82, "iao_charge_in_the_clean_stack": -0.82}, {"atom": "Zr174", "bonds_angstrom": {"O125": 1.955, "O193": 1.963, "O172": 2.017, "O270": 2.05, "O279": 2.287}, "iao_charge": 1.61, "iao_charge_in_the_clean_stack": 1.64}, {"atom": "O263", "bonds_angstrom": {"Hf182": 2.051, "Zr274": 2.072, "Zr144": 2.077}, "bond_angles_degrees": [106.9, 109.1, 138.8], "iao_charge": -0.75, "iao_charge_in_the_clean_stack": -0.81}, {"atom": "O215", "bonds_angstrom": {"Hf239": 1.944, "Hf182": 2.035, "Zr208": 2.279}, "bond_angles_degrees": [92.8, 107.2, 160.0], "iao_charge": -0.72, "iao_charge_in_the_clean_stack": -0.76}, {"atom": "Zr274", "bonds_angstrom": {"O151": 1.971, "O196": 2.068, "O263": 2.072, "O279": 2.157, "O273": 2.171, "O165": 2.173}, "iao_charge": 1.6, "iao_charge_in_the_clean_stack": 1.59}, {"atom": "Hf239", "bonds_angstrom": {"O241": 1.935, "O215": 1.944, "O231": 2.056, "O256": 2.114, "O132": 2.187, "O121": 2.395}, "iao_charge": 1.59, "iao_charge_in_the_clean_stack": 1.62}], "new_bonds_angstrom": {"O121–Hf239": 2.4, "O165–Zr274": 2.17, "Zr208–O215": 2.28, "O273–H290": 0.98}, "broken_bonds_angstrom": {"Zr136–O165": 2.88, "Zr174–O263": 3.73, "O215–Zr274": 3.69, "Hf239–O273": 3.09}, "largest_move_of_a_host_atom_angstrom": {"within 5 Å": 1.36, "beyond": 0.33}, "included_correction_for_periodic_images_eV": -0.16, "near_atoms_angstrom": {"H290": [-0.01, 0.04, -0.01], "O273": [0.83, -0.25, 0.39], "O231": [-1.1, 0.88, -1.1], "O149": [-1.26, -0.22, 1.93], "O151": [0.0, 2.15, 1.03], "O256": [-0.17, -1.83, -1.58], "Zr283": [0.3, -1.43, 2.08], "Hf239": [0.04, 0.02, -2.58], "Zr274": [1.84, 1.47, 1.23], "O215": [1.85, -0.34, -1.99], "Hf285": [-0.79, 2.88, -0.76], "Zr208": [1.85, -2.4, -1.03], "O128": [1.01, -2.9, 0.93], "O197": [-2.99, -1.21, -0.28], "O279": [2.16, -0.29, 2.43], "Hf141": [-1.8, 1.71, 2.23], "Hf253": [-3.17, 0.64, -0.98], "O263": [3.16, 1.33, -0.36], "O132": [0.17, 2.2, -2.79], "O121": [-2.27, -0.62, -2.73], "O125": [3.4, -1.36, 0.08], "Hf182": [3.85, -0.08, -1.67], "O167": [-0.46, 2.77, 3.39], "O196": [2.85, 3.27, 1.06], "O241": [0.08, -0.5, -4.45], "O165": [2.28, 2.26, 3.21], "Zr174": [4.04, -1.48, 1.92], "Zr148": [2.99, 0.67, 4.3], "Zr144": [4.7, 2.7, -0.08], "O238": [1.08, 5.24, 1.56], "O172": [4.63, 0.01, 3.15], "O270": [-4.98, -2.25, 1.56], "O193": [3.81, -3.28, 2.66], "Zr136": [0.53, 4.54, 3.51], "O124": [-0.85, -4.99, 3.05], "Zr168": [3.8, 3.84, 2.89], "O226": [0.28, 4.04, 5.41], "O288": [2.48, 5.22, 3.91]}}, "change of HSE06's formation energy in a cell of twice the area, eV": 0.05, "higher_forms_without_the_electronic_search": {"HSE06": [{"eV_higher": 0.05, "net_spin_moment_mu_B": 0, "new_bonds_angstrom": {"O121–Hf239": 2.48, "O165–Zr274": 2.15, "O273–H290": 0.98}, "broken_bonds_angstrom": {"Zr136–O165": 2.91, "Zr174–O263": 3.19, "Zr208–O273": 2.99, "O215–Zr274": 3.52, "Hf239–O273": 3.12}}], "r²SCAN": [{"eV_higher": 0.06, "net_spin_moment_mu_B": 0, "new_bonds_angstrom": {"O121–Hf239": 2.48, "O165–Zr274": 2.15, "O273–H290": 0.98}, "broken_bonds_angstrom": {"Zr136–O165": 2.87, "Zr174–O263": 3.07, "Zr208–O273": 2.97, "O215–Zr274": 3.48, "Hf239–O273": 3.1, "Hf239–O286": 3.64}}, {"eV_higher": 0.42, "net_spin_moment_mu_B": 0, "new_bonds_angstrom": {"O121–Hf239": 2.32, "O165–Zr274": 2.18, "Zr208–O215": 2.39, "O273–H290": 1.0}, "broken_bonds_angstrom": {"Zr174–O263": 3.67, "Zr208–O273": 2.98, "O215–Zr274": 3.66, "Hf239–O273": 3.07, "Hf239–O286": 4.09}}, {"eV_higher": 0.54, "net_spin_moment_mu_B": 0, "new_bonds_angstrom": {"O121–Hf239": 2.5, "O165–Zr274": 2.15, "O273–H290": 0.98}, "broken_bonds_angstrom": {"Zr136–O165": 2.83, "Zr174–O263": 3.03, "Zr208–O273": 3.1, "O215–Zr274": 3.54, "Hf239–O273": 2.95, "Hf239–O286": 3.68}}, {"eV_higher": 0.74, "net_spin_moment_mu_B": 0, "new_bonds_angstrom": {"O121–Hf239": 2.46, "O165–Zr274": 2.28, "O190–Zr230": 2.56, "Zr208–O215": 2.31, "O256–H290": 1.03}, "broken_bonds_angstrom": {"Zr174–O263": 3.87, "O215–Zr274": 3.65, "Hf239–O273": 3.11, "Hf239–O286": 4.26}}, {"eV_higher": 0.87, "net_spin_moment_mu_B": 0, "new_bonds_angstrom": {"O231–H290": 0.98}}, {"eV_higher": 0.97, "net_spin_moment_mu_B": 0, "new_bonds_angstrom": {"O121–Hf239": 2.7, "O151–H290": 1.0, "O165–Zr274": 2.15}, "broken_bonds_angstrom": {"Zr136–O165": 2.98, "Zr208–O273": 3.02, "O215–Zr274": 3.14, "Hf239–O273": 2.96, "Hf239–O286": 3.36}}, {"eV_higher": 1.12, "net_spin_moment_mu_B": 0, "new_bonds_angstrom": {"O149–H290": 0.99}}]}}, {"charge": "0", "formation_energy_eV": {"HSE06": 0.74, "HISS": 0.69, "r²SCAN": 0.86}, "in_HSE06": {"net_spin_moment_mu_B": 1, "atoms": [{"atom": "H290", "bonds_angstrom": {"O273": 0.972}, "iao_charge": 0.37}, {"atom": "Zr174", "bonds_angstrom": {"O125": 1.98, "O193": 2.029, "O172": 2.056, "O270": 2.215, "O279": 2.261}, "iao_charge": 1.37, "iao_charge_in_the_clean_stack": 1.64}, {"atom": "O263", "bonds_angstrom": {"Hf182": 2.036, "Zr144": 2.076, "Zr274": 2.08}, "bond_angles_degrees": [107.1, 108.6, 138.4], "iao_charge": -0.75, "iao_charge_in_the_clean_stack": -0.81}, {"atom": "O215", "bonds_angstrom": {"Hf239": 1.937, "Hf182": 2.046, "Zr208": 2.289}, "bond_angles_degrees": [91.8, 106.4, 161.7], "iao_charge": -0.72, "iao_charge_in_the_clean_stack": -0.76}, {"atom": "Zr274", "bonds_angstrom": {"O151": 1.962, "O196": 2.058, "O279": 2.067, "O263": 2.08, "O273": 2.207, "O165": 2.247}, "iao_charge": 1.59, "iao_charge_in_the_clean_stack": 1.59}, {"atom": "Hf239", "bonds_angstrom": {"O215": 1.937, "O241": 1.946, "O231": 2.048, "O256": 2.105, "O132": 2.182, "O121": 2.409}, "iao_charge": 1.58, "iao_charge_in_the_clean_stack": 1.62}, {"atom": "O273", "bonds_angstrom": {"H290": 0.972, "Zr283": 2.141, "Zr274": 2.207, "Zr208": 2.717}, "bond_angles_degrees": [93.6, 104.1, 105.5, 107.6, 110.2, 131.8], "iao_charge": -0.77, "iao_charge_in_the_clean_stack": -0.83}], "new_bonds_angstrom": {"O121–Hf239": 2.41, "O165–Zr274": 2.25, "Zr208–O215": 2.29, "O273–H290": 0.97}, "broken_bonds_angstrom": {"Zr174–O263": 3.78, "O215–Zr274": 3.71, "Hf239–O273": 3.09}, "largest_move_of_a_host_atom_angstrom": {"within 5 Å": 1.36, "beyond": 0.34}, "hirshfeld_spins": {"Zr174": 0.42, "Zr283": 0.2}, "hyperfine_couplings_MHz": [{"atom": "Zr174", "isotope": "Zr-91", "isotropic": -93.3, "principal_values": [-110.5, -96.3, -73.1]}, {"atom": "Zr283", "isotope": "Zr-91", "isotropic": -23.4, "principal_values": [-43.0, -18.5, -8.7]}, {"atom": "O128", "isotope": "O-17", "isotropic": -12.6, "principal_values": [-19.7, -9.3, -8.8]}, {"atom": "O193", "isotope": "O-17", "isotropic": -7.3, "principal_values": [-18.5, -1.9, -1.5]}], "included_correction_for_periodic_images_eV": 0.0, "near_atoms_angstrom": {"H290": [0.0, 0.0, 0.0], "O273": [0.86, -0.27, 0.37], "O231": [-1.09, 0.88, -1.14], "O149": [-1.2, -0.22, 1.97], "O151": [-0.02, 2.16, 1.01], "O256": [-0.15, -1.82, -1.63], "Zr283": [0.39, -1.46, 2.09], "Hf239": [0.05, 0.03, -2.6], "Zr274": [1.83, 1.52, 1.2], "O215": [1.87, -0.32, -2.02], "Hf285": [-0.79, 2.88, -0.78], "Zr208": [1.84, -2.38, -1.03], "O197": [-2.95, -1.21, -0.29], "O128": [0.97, -2.94, 0.85], "O279": [2.15, -0.1, 2.44], "Hf141": [-1.79, 1.68, 2.22], "Hf253": [-3.15, 0.64, -0.97], "O263": [3.17, 1.35, -0.38], "O132": [0.18, 2.2, -2.83], "O121": [-2.26, -0.63, -2.75], "O125": [3.37, -1.35, 0.1], "Hf182": [3.87, -0.09, -1.64], "O196": [2.88, 3.29, 1.03], "O241": [0.1, -0.49, -4.48], "O165": [2.24, 2.42, 3.22], "Zr174": [3.89, -1.48, 2.0], "Zr144": [4.71, 2.71, -0.09], "O172": [4.62, 0.04, 3.18], "O270": [-4.96, -2.23, 1.56], "O193": [4.02, -3.38, 2.71]}}, "change of HSE06's formation energy in a cell of twice the area, eV": -0.08, "higher_forms_without_the_electronic_search": {"HSE06": [{"eV_higher": 0.04, "net_spin_moment_mu_B": 1, "new_bonds_angstrom": {"O121–Hf239": 2.48, "O165–Zr274": 2.22, "O273–H290": 0.97}, "broken_bonds_angstrom": {"Zr174–O263": 3.35, "Zr208–O273": 2.94, "O215–Zr274": 3.56, "Hf239–O273": 3.11}}], "r²SCAN": [{"eV_higher": 0.07, "net_spin_moment_mu_B": 1, "new_bonds_angstrom": {"O121–Hf239": 2.48, "O165–Zr274": 2.24, "O273–H290": 0.98}, "broken_bonds_angstrom": {"Zr174–O263": 3.35, "Zr208–O273": 2.9, "O215–Zr274": 3.55, "Hf239–O273": 3.1, "Hf239–O286": 3.72}}, {"eV_higher": 0.4, "net_spin_moment_mu_B": 1, "new_bonds_angstrom": {"O121–Hf239": 2.32, "O165–Zr274": 2.25, "Zr208–O215": 2.4, "O273–H290": 1.0}, "broken_bonds_angstrom": {"Zr174–O263": 3.71, "Zr208–O273": 2.98, "O215–Zr274": 3.67, "Hf239–O273": 3.08, "Hf239–O286": 4.07}}, {"eV_higher": 0.7, "net_spin_moment_mu_B": 1, "new_bonds_angstrom": {"O149–H290": 0.98}}, {"eV_higher": 0.73, "net_spin_moment_mu_B": 1, "new_bonds_angstrom": {"O231–H290": 0.98}}, {"eV_higher": 0.9, "net_spin_moment_mu_B": 1, "new_bonds_angstrom": {"O256–H290": 0.98}}]}}, {"charge": "−1", "formation_energy_eV": {"HSE06": 1.47, "HISS": 1.69, "r²SCAN": 1.14}, "in_HSE06": {"net_spin_moment_mu_B": 0, "atoms": [{"atom": "H290", "bonds_angstrom": {"Zr274": 1.844, "Hf285": 1.889, "Hf239": 1.921}, "bond_angles_degrees": [115.5, 118.3, 122.7], "iao_charge": -0.17}], "new_bonds_angstrom": {"Hf239–H290": 1.92, "Zr274–H290": 1.84, "Hf285–H290": 1.89}, "largest_move_of_a_host_atom_angstrom": {"within 5 Å": 0.28, "beyond": 0.26}, "localised_orbitals": [{"eV": -2.59, "spin": "both", "filling": 1.0, "share_on_the_near_atoms": 0.82, "largest_shares": {"H290": 0.24, "O151": 0.15, "O231": 0.08, "O132": 0.06}}], "included_correction_for_periodic_images_eV": -0.11, "near_atoms_angstrom": {"O273": [1.01, -0.7, -0.07], "H290": [0.65, 1.46, -0.88], "O231": [-1.25, 0.77, -1.51], "Zr274": [1.82, 1.19, 0.53], "O151": [-0.03, 1.99, 1.06], "O149": [-1.25, -0.29, 1.85], "Hf239": [0.5, 0.09, -2.21], "Zr283": [0.33, -1.44, 1.84], "O256": [-0.12, -1.95, -1.82], "Hf285": [-0.8, 2.67, -0.78], "O279": [1.98, -0.16, 2.27], "O215": [2.43, 0.85, -1.61], "O197": [-2.94, -1.31, -0.25], "Hf141": [-1.77, 1.66, 2.19], "Zr208": [1.74, -2.73, -0.97], "Hf253": [-3.18, 0.48, -1.09], "O128": [0.99, -3.14, 0.95]}}, "change of HSE06's formation energy in a cell of twice the area, eV": 0.01, "higher_forms_without_the_electronic_search": {"HSE06": [{"eV_higher": 0.05, "net_spin_moment_mu_B": 0, "new_bonds_angstrom": {"O165–Zr274": 2.33, "Hf176–H290": 2.03, "Zr208–H290": 2.12, "Zr216–H290": 2.28, "Zr283–H290": 2.43}, "broken_bonds_angstrom": {"Zr136–O165": 2.94, "O173–Zr208": 2.9}}], "r²SCAN": [{"eV_higher": 0.57, "net_spin_moment_mu_B": 0, "new_bonds_angstrom": {"Hf141–H290": 2.13, "O179–Zr245": 2.71, "Hf253–H290": 1.87, "Hf268–H290": 1.97}}, {"eV_higher": 0.79, "net_spin_moment_mu_B": 0, "new_bonds_angstrom": {"O190–Zr230": 2.52, "O231–Zr260": 2.09, "Hf239–H290": 1.95, "Hf253–H290": 2.38, "Hf285–H290": 2.25}, "broken_bonds_angstrom": {"O231–Hf239": 3.62, "Hf253–O259": 3.18}}, {"eV_higher": 1.17, "net_spin_moment_mu_B": 0, "new_bonds_angstrom": {"O137–Zr174": 2.82, "O137–Zr283": 2.26, "O149–H290": 0.98, "O225–Zr274": 2.74}, "broken_bonds_angstrom": {"O137–Zr148": 2.85, "O173–Zr208": 3.31, "O212–Zr283": 2.99}}, {"eV_higher": 1.34, "net_spin_moment_mu_B": 0, "new_bonds_angstrom": {"O231–H290": 0.98}, "broken_bonds_angstrom": {"O173–Zr208": 3.33}}, {"eV_higher": 1.47, "net_spin_moment_mu_B": 0, "new_bonds_angstrom": {"Zr216–H290": 1.92, "Hf239–H290": 1.95}, "broken_bonds_angstrom": {"O173–Zr208": 3.02, "O197–Zr216": 2.86, "Hf239–O286": 3.28}}]}}], "agreement_of_the_functionals": {"formation_energies_of_one_sign": "3 of 3"}, "run_times": ["r²SCAN relaxation in our DFT code, 32 runs (289 to 290 atoms): 153 to 2,092 s each on 16 vCPUs (AMD EPYC, Intel Xeon, Intel Xeon Platinum 8488C).", "search of the defect's forms with the learned potential PET-MAD, 2 runs (290 atoms): 486 to 553 s each on 16 vCPUs (AMD EPYC).", "r²SCAN single point with a search for lower states in our DFT code, 4 runs (289 to 290 atoms): 189 to 358 s each on 32 vCPUs (AMD EPYC).", "r²SCAN rough single points on the proposed forms in our DFT code, 8 runs (290 atoms): 154 to 930 s each on 16 vCPUs (AMD EPYC, AMD EPYC 9755, Intel Xeon, Intel Xeon 6975P-C).", "relaxations with a learned potential, and not DFT, 6 runs (290 atoms): 9 to 19 s each on one shared H100.", "HSE06 relaxation in our DFT code (289 atoms): 484 s on 32 vCPUs (AMD EPYC).", "HSE06 single point with a search for lower states in our DFT code, 4 runs (289 to 290 atoms): 1,316 to 2,736 s each on 32 vCPUs (AMD EPYC, Intel Xeon).", "HSE06 relaxation in our DFT code, 9 runs (290 to 579 atoms): 26 to 179 s each on one H100.", "HISS single point with a search for lower states in our DFT code, 4 runs (289 to 290 atoms): 1,552 to 3,946 s each on 32 vCPUs (AMD EPYC, Intel Xeon).", "TASK single point with a search for lower states in our DFT code, 4 runs (289 to 290 atoms): 173 to 318 s each on 32 vCPUs (AMD EPYC, Intel Xeon).", "HSE06 relaxation in our DFT code (578 atoms): 70 s on one H200."]}